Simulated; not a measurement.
{"formula": "CsRh5Se8", "space_group": "C2/m", "property": "relaxed structure and formation energy", "method": {"name": "r²SCAN", "program": "dft", "known_error": "On compounds other than oxides and halides in our tests, it missed measured formation enthalpies by 0.06 eV per atom and volumes by 1.6% on average. Its competing phases and elements may have used any of our builds. Put on one zero, their energies agreed within 0.13 meV per atom in nine of ten, but about one magnetic run in fifty ended in another state."}, "notes": ["A learned potential took the relaxation's first steps, and DFT finished it. No distortion of lower symmetry was looked for, except any that an order of spins or orbitals brings, so the crystal may be unstable against one.", "The hull is built from a list of measured and predicted phases of these elements, in the same method. Most of those were relaxed by a learned potential and then loosely by DFT, which in a few left the potential's cell as it was.", "In our tests the cohesive energies of 22 transition metals missed by 0.4 eV per atom on average, and a compound carries its elements' errors in proportion.", "A label such as Rh1 counts that element's sites, in the structure's order.", "The formation energy is relative to bcc Cs, fcc Rh and trigonal Se.", "Our list of phases has no other structure of this formula, so none was compared."], "caution": "Some of these results are doubtful; see the notes after them.", "values": {"formation_energy_eV_per_atom": -0.628, "energy_above_hull_meV_per_atom": 0, "cohesive_energy_eV_per_atom": 4.06, "band_gap_eV": 0.23, "gap_is_direct": false, "least_direct_gap_eV": 0.72, "density_g_per_cm3": 6.94, "volume_Å3_per_atom": 21.87, "magnetic_order": "none", "dimensions_of_bonding": 3, "is_polar": false, "nearest_neighbours_Å": {"Rh–Se": 2.44, "Cs–Se": 3.57}, "neighbours": {"Cs": "10 Se (4 at 3.57, 2 at 3.86 and 4 at 3.88 Å) and 2 Cs at 3.71 Å", "Rh1": "6 Se (4 at 2.48 and 2 at 2.51 Å) [RhSe₆ octahedron, angles 84 to 96°]", "Rh2 and Rh3": "6 Se at 2.44 to 2.63 Å and 1 Rh at 3.03 Å [RhSe₆ octahedron, angles 84 to 99°]", "Se1": "4 Rh (1 at 2.44, 2 at 2.48 and 1 at 2.57 Å) and 1 Cs at 3.86 Å", "Se2": "5 Rh (1 at 2.53, 2 at 2.61 and 2 at 2.63 Å)", "Se3 and Se4": "3 Rh at 2.45 to 2.51 Å and 2 Cs at 3.57 to 3.88 Å"}, "lowest_mixture_of_other_formulas": [{"formula": "Cs2Rh3Se6", "space_group": "C2/m", "share_of_atoms": 0.393, "formation_energy_eV_per_atom": -0.752, "structure_is_from": "Alexandria"}, {"formula": "Rh2Se3", "space_group": "Pbcn", "share_of_atoms": 0.357, "formation_energy_eV_per_atom": -0.512, "structure_is_from": "the Materials Project"}, {"formula": "Rh3Se4", "space_group": "C2/m", "share_of_atoms": 0.25, "formation_energy_eV_per_atom": -0.495, "structure_is_by_analogy": true}], "energy_above_that_mixture_meV_per_atom": -26}, "structure": {"cell": {"a": 19.11, "b": 3.706, "c": 8.958, "beta": 105.13}, "sites": [["Cs", "2a", 0, 0, 0], ["Rh", "2d", 0, 0.5, 0.5], ["Rh", "4i", 0.1603, 0, 0.4777], ["Rh", "4i", 0.2031, 0, 0.8276], ["Se", "4i", 0.0759, 0, 0.6407], ["Se", "4i", 0.2619, 0, 0.3452], ["Se", "4i", 0.3231, 0, 0.0131], ["Se", "4i", 0.411, 0, 0.6629]], "relaxed_in": "r²SCAN", "before_relaxation": {"source": "a calculated one from the Alexandria database", "space_group": "C2/m", "cell": {"a": 19.319, "b": 3.762, "c": 8.919, "beta": 105.08}, "sites": [["Cs", "2a", 0, 0, 0], ["Rh", "2d", 0, 0.5, 0.5], ["Rh", "4i", 0.1601, 0, 0.4762], ["Rh", "4i", 0.2027, 0, 0.8257], ["Se", "4i", 0.0753, 0, 0.6401], ["Se", "4i", 0.2628, 0, 0.3475], ["Se", "4i", 0.3224, 0, 0.0132], ["Se", "4i", 0.4107, 0, 0.6638]]}}, "notes_on_the_results": {"notes": ["With a gap as narrow as this crystal's, r²SCAN can put the wrong valley lowest, as it does in Ge.", "Through its 6 Se, Rh1 shares edges with 6 Rh, and corners with 4 Rh (Rh–Se–Rh 131°). Through its 6 Se, Rh2 shares a face with 1 Rh, edges with 6 Rh, and corners with 4 Rh (Rh–Se–Rh 129 to 132°). Through its 6 Se, Rh3 shares a face with 1 Rh, edges with 4 Rh, and corners with 6 Rh (Rh–Se–Rh 129 to 132°). That count leaves out Cs.", "The relaxed crystal is itself among the listed phases, one from Alexandria.", "No moments survive from a start with parallel spins.", "The band gap is indirect, from the zone-boundary point k = (1, 0, −0.5) to a point near k = (0.29, 0.39, 0.37). The least direct gap lies at a point near k = (1.07, 0.03, −0.46). Here k is in the reciprocal axes of the conventional cell.", "In r²SCAN, a gap as narrow as this crystal's is often half the real one, or less."]}, "run_times": {"relaxation_and_ground_state": ["The learned potential PET-MAD, first guess at the structure, which DFT may not use (14 atoms): 10 s on 4 vCPUs (AMD EPYC).", "r²SCAN single point, 3 runs (14 atoms): from 26 s (60 k-points, light settings) to 46 s (60 k-points, spin-polarised, light settings) on 4 vCPUs (Intel Xeon), summing to 1.7 min.", "r²SCAN single point, 2 runs (14 atoms): 11 s (144 k-points) and 16 s (160 k-points) on 16 vCPUs (Intel Xeon).", "r²SCAN relaxation (14 atoms, 80 k-points, 7 steps): 21 s on 16 vCPUs (Intel Xeon).", "r²SCAN single point with band energies, 3 runs (14 atoms, 96 k-points): from 18 s (bands at 78 k-points) to 27 s (bands at 148 k-points) on 16 vCPUs (Intel Xeon), summing to 67 s.", "r²SCAN single point with band energies (14 atoms, 96 k-points, bands at 15 k-points): 35 s on 4 vCPUs (Intel Xeon).", "Together these used 40 vCPU-minutes."]}}